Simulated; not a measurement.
{"formula": "Ba2Co(PO4)2", "space_group": "P2_1/c", "property": "refractive index and optical absorption", "method": {"name": "r²SCAN+U by independent particles, moved to HSE06's gap, without excitons, local fields, phonons or spin–orbit coupling", "program": "dft", "known_error": "We have no test on magnets, and in our tests on 54 other crystals with direct gaps over 1.2 eV, it missed the refractive index measured below the gap by 3% on average."}, "notes": ["In a magnet one shift for all transitions is crude, and those within an ion's own shell, which colour many such crystals, are missing.", "The onsets share the error of HSE06's gap. In our tests on 44 magnetic insulators of 3d metals, HSE06 missed the measured gap, mostly an edge of absorption, by 0.7 eV on average, and was usually too wide.", "The remaining notes are on the crystal's structure and ground state.", "In our tests on oxides, the gap in r²SCAN with a U missed measured ones by 0.5 eV on average, and was about as often too wide as too narrow.", "r²SCAN+U can choose the wrong magnetic order, or give one to a crystal that really has none."], "caution": "Some of these results are doubtful; see the notes after them.", "values": {"refractive_index_at_long_wavelengths": 1.69, "electronic_permittivity": 2.85, "refractive_index_at_589_nm": 1.7, "birefringence_at_long_wavelengths": 0.009, "birefringence_at_589_nm": 0.01, "abbe_number": 62, "onset_of_direct_absorption_at_1_per_μm_eV": 5.29, "onset_above_band_gap_eV": 0.4, "onset_of_direct_absorption_at_10_per_μm_eV": 7.0, "direct_absorption_at_589_nm_per_μm": 0, "efficiency_of_an_ideal_solar_cell_0.5_μm_thick_by_direct_absorption_percent": 0.0}, "structure": {"cell": {"a": 5.304, "b": 8.902, "c": 16.972, "beta": 107.28}, "sites": [["Ba", "4e", 0.0254, 0.1559, 0.2697], ["Ba", "4e", 0.1877, 0.7024, 0.9808], ["Co", "4e", 0.4062, 0.0139, 0.1354], ["P", "4e", 0.1861, 0.0918, 0.9229], ["P", "4e", 0.4187, 0.1106, 0.666], ["O", "4e", 0.1028, 0.6373, 0.6242], ["O", "4e", 0.2229, 0.0963, 0.0151], ["O", "4e", 0.2405, 0.5643, 0.391], ["O", "4e", 0.2452, 0.0307, 0.5879], ["O", "4e", 0.2896, 0.6133, 0.8332], ["O", "4e", 0.3122, 0.2275, 0.1688], ["O", "4e", 0.375, 0.202, 0.8987], ["O", "4e", 0.3913, 0.0266, 0.743]], "relaxed_in": "r²SCAN+U (U = 2.3 eV on Co)", "starting_structure": "a measured one from the Crystallography Open Database"}, "ground_state": {"method": "r²SCAN+U", "program": "dft", "energy_above_hull_meV_per_atom": 11, "magnetic_order": "antiferromagnetic"}, "notes_on_the_results": {"notes": ["Every transition is moved up by 1.13 eV, which makes the least direct gap 4.90 eV, as in HSE06. That is also its band gap, to within 0.02 eV.", "The transition across r²SCAN+U's least direct gap is forbidden or nearly so: its Kane energy 2|p|²/m is under 0.01 eV. The first transition at that point whose mean Kane energy is 1 eV or more lies 2.82 eV higher.", "Direct absorption that is under 1 per μm, but can still matter in a thick piece, begins at the least direct gap of 4.90 eV.", "Some polarisation reaches 1 per μm at 4.98 eV, but from 5.07 to 5.26 eV none does, and only at 5.72 eV do they all. The first polarisation lies along b and the last along b, 0° apart. In between, the strongest absorption falls back to 0.00 per μm, at 5.18 eV.", "Up to 12 eV, the mean ε₂, smoothed, has peaks of 0.62 at 7.4 eV and 3.1 at 10.9 eV.", "A weaker band lies below the main absorption, and the onset at 1 per μm may be either's."]}, "run_times": {"this_property": ["HSE06 single point with band energies (104 atoms, 4 k-points, bands at 2 k-points, spin-polarised): 3.5 min on 32 vCPUs (AMD EPYC).", "r²SCAN+U single point with independent-particle optics (104 atoms, 32 k-points, 439 empty bands, spin-polarised): 4.0 h on 32 vCPUs (Intel Xeon).", "r²SCAN+U single point with independent-particle optics (104 atoms, 32 k-points, 1 k-point for the optics, 301 empty bands, spin-polarised): 54 min on 16 vCPUs (AMD EPYC).", "Together these used 143 vCPU-hours."]}}